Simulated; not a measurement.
{"property": "adsorption energy", "adsorbate": "Hacac", "adsorbate_name": "acetylacetone (enol)", "adsorbate_formula": "C5H8O2", "surface": "bare monoclinic ZrO₂(001)", "series": ["Adsorption of Hacac on monoclinic ZrO₂(001), changing how the surface is ended"], "definition": "The energy of the slab with one adsorbate, less those of the relaxed clean slab and the free adsorbate, so that a negative one means binding. It has no zero-point, thermal or spin–orbit term.", "method": "Plane-wave PAW DFT, with a dipole correction and Gaussian smearing of 0.01 eV, extrapolated to none. r²SCAN+rVV10 relaxed the slabs at a cutoff of 570 eV with the Γ point. rev-vdW-DF2, RPBE-D3, HSE06-D3 and ωB97M-V are self-consistent single points on those structures, at 510 eV (570 for ωB97M-V). D3 is the dftd3 library's, with zero damping for RPBE and Becke–Johnson damping for HSE06. The free adsorbate is in a box, at Γ, relaxed from a conformer that the learned potential OrbMol chose. The DFT code's cutoffs are the middle of a smooth edge, and its single points have its search for lower electronic states. The slab's runs have no spin, and that with the adsorbate was tested for a magnetic state.", "slab": "The slab was cut from the bulk crystal, with 4 trilayers, of which the lowest is held. Its back is bare and relaxed. Its cell has 64 O and 32 Zr, and one adsorbate on one side, which is 0.93 per nm².", "search": "The learned potential PET-MAD with D3 and another learned potential proposed poses from 240 starts and 48 further moves. DFT took a few steps in 13 trials, and went on to relax 5. The search was for the whole molecule, and didn't look for its reactions, whose products may lie much lower. Starts were put in contact, so a barrier may lie between the gas and a structure here.", "known_errors": "Against 25 measured energies of small molecules on bare MgO, TiO₂ and ZnO, r²SCAN+rVV10 passed our check. It missed them by 0.12 eV on average (20% of their mean), always binding too strongly, and changes between like cases by 0.08 eV (23%). The other methods' errors in the energies were 9% in rev-vdW-DF2, 17% in RPBE-D3, 24% in HSE06-D3 and 19% in ωB97M-V. In 76 adsorptions of molecules on silicon and, less often, its oxide and nitride, mostly weak ones, the mean differences from our values corrected to CCSD(T) were 8% (0.05 eV) for r²SCAN+rVV10, 10% for rev-vdW-DF2, 12% for ωB97M-V, 15% for RPBE-D3 and 17% for HSE06-D3. In 70 random cases, two searches that were at least as thorough as this one differed by over 0.05 eV in five (by up to 1.2 eV, or about 50%), and in a sixth only one of them found a minimum with the molecule whole. So a lower structure is missed in a few per cent or more. In 25 cases, 1.3 to 2 times the area moved the energy by 0.02 eV on average (1%), and 0.19 at most. In 27 cases on nine crystalline faces, a slab half as thick again moved it by 0.01 eV on average (1%) and 0.08 at most, but on rutile TiO₂(110) the thickness moved it by up to 0.3 eV (12%).", "notes": ["The energies here count from a higher, metastable form."], "adsorption_energy_eV": {"r²SCAN+rVV10": -2.81, "rev-vdW-DF2": -2.34, "RPBE-D3": -1.78, "HSE06-D3": -2.95, "ωB97M-V": -3.17}, "agreement": "The 5 functionals agree on the sign. They span 1.39 eV, or 49% of r²SCAN+rVV10's value.", "lower_product_from_another_start": {"about": "So in r²SCAN+rVV10 the whole adsorbate is at best metastable. The barrier to this wasn't calculated and may be high, and other products may lie lower.", "binding": "It is split into C5H7O2 (bonded to the surface's Zr) and H (bonded to the surface's O). Within the adsorbate 1 O–H bond opened. Within the slab 1 Zr–O bond opened and 1 Zr–O bond formed.", "energy_from_the_same_zero_eV": {"r²SCAN+rVV10": -3.92, "rev-vdW-DF2": -3.42, "RPBE-D3": -2.91, "HSE06-D3": -4.03, "ωB97M-V": -4.15}}, "in_r²SCAN+rVV10": {"geometry": {"about": "A bond here is a distance within 0.4 Å of the sum of two covalent radii, or 0.3 Å with H.", "binding": "1 of its O is bonded to 2 Zr of the surface; 1 of its C is bonded to 1 O of the surface; 1 of its O is bonded to 1 Zr of the surface. Within the adsorbate 1 O–H bond opened and 1 O–H bond formed. Within the slab 1 Zr–O bond opened.", "bonds_to_the_surface": {"adsorbate O (which had bonds to 1 C and 1 H) to surface Zr (which had bonds to 6 O)": {"ang": [2.2], "bond_index_ICOBI": [0.45]}, "adsorbate O (which had bonds to 1 C and 1 H) to surface Zr (which had bonds to 5 O)": {"ang": [2.23], "bond_index_ICOBI": [0.37]}, "adsorbate C (which had bonds to 2 C and 1 O) to surface O (which had bonds to 2 Zr)": {"ang": [1.37], "bond_index_ICOBI": [1.03]}, "adsorbate O (which had bonds to 1 C) to surface Zr (which had bonds to 6 O)": {"ang": [2.36], "bond_index_ICOBI": [0.3]}}, "height_of_its_lowest_O_over_the_outermost_O_ang": 0.29, "angles_free_and_adsorbed_deg": {"at its bonded C": [[118.6, 120.1, 121.3], [105.9, 107.4, 112.2]]}, "largest_move_in_the_slab_but_for_H_ang": {"O": 1.12}, "shortest_distance_to_its_periodic_images_ang": 4.24}, "parts_of_the_energy_eV": {"straining_the_slab": 3.1, "straining_the_adsorbate": 4.31, "between_its_periodic_images_without_the_slab": 0.05, "joining_the_two_in_those_shapes": -10.27}, "rVV10's_term_within_the_whole_eV": -0.55, "bader_charges_e": {"net_on_the_adsorbate's_atoms": -0.09, "at_its_closest_bonds_before_and_after": {"adsorbate O (which had bonds to 1 C and 1 H)": [-1.2, -1.3], "surface Zr (which had bonds to 5 O)": [2.61, 2.67], "adsorbate C (which had bonds to 2 C and 1 O)": [0.91, 0.98], "surface O (which had bonds to 2 Zr)": [-1.3, -1.28]}}, "dipole_of_the_free_adsorbate_debye": 3.12, "shift_of_the_vacuum_level_on_adsorption_eV": -0.84, "other_relaxed_structures": [{"binding": "2 of its O are each bonded to 1 Zr of the surface; 1 of its C is bonded to 1 O of the surface. Within the adsorbate 1 O–H bond opened and 1 O–H bond formed. Within the slab 1 Zr–O bond opened and 2 Zr–O bonds formed.", "closest_bonds": ["adsorbate O (which had bonds to 1 C and 1 H) to surface Zr (which had bonds to 5 O), 2.02 Å", "adsorbate O (which had bonds to 1 C) to surface Zr (which had bonds to 6 O), 2.34 Å"], "energy_from_the_same_zero_eV": -2.63}], "structure": {"about": "In Å, from the slab's nearest atom, with z along the outward normal.", "cell_ang": [[10.255, 0.0, 0.0], [0.0, 10.464, 0.0], [0.0, 0.0, 31.0]], "adsorbate": ["C -0.64 -1.24 1.94", "C 0.46 -0.81 1.00", "O 0.96 -2.07 0.27", "C 1.65 -0.27 1.73", "C 2.83 -0.04 1.14", "C 4.03 0.46 1.87", "O 3.02 -0.26 -0.18", "H -0.26 -1.91 2.70", "H -1.43 -1.73 1.38", "H -1.03 -0.34 2.43", "H 1.54 -0.08 2.79", "H 4.30 1.46 1.52", "H 3.85 0.52 2.94", "H 4.89 -0.20 1.68", "H 1.52 -2.55 0.90"], "nearest_atoms_of_the_slab": ["O 0.00 0.00 0.00", "Zr 2.42 -1.84 -1.57", "O -1.93 -2.83 -0.49", "Zr 4.39 1.07 -1.35", "O 3.43 -3.20 -0.48", "O 3.25 2.55 -0.48", "O 3.76 -0.51 -2.61", "O 0.76 -2.89 -2.23", "O 6.07 -0.11 -0.79", "Zr -0.59 -4.04 -1.35", "O 0.82 -5.37 -0.63", "Zr -0.86 1.26 -1.29", "Zr -3.03 -1.50 -1.62", "O 1.26 -0.61 -3.20", "O 3.33 2.07 -3.05"]}}, "orbital_levels_from_the_vacuum_eV": {"about": "A thin slab's edges differ from a thick crystal's, and may be those of either face. An empty level within 1.2 eV of the vacuum is left out.", "r²SCAN+rVV10": {"clean_slab_over_the_whole_zone": {"highest_filled": -7.34, "lowest_empty": -3.36}, "free_adsorbate": {"highest_filled": -6.14, "lowest_empty": -2.11}, "with_the_adsorbate_on_the_mesh": {"highest_filled": -5.91, "lowest_empty": -2.51, "shares_of_those_on_the_adsorbate": [0.89, 0.0]}}, "HSE06": {"clean_slab_over_the_whole_zone": {"highest_filled": -8.05, "lowest_empty": -2.99}, "free_adsorbate": {"highest_filled": -6.67, "lowest_empty": -1.78}, "with_the_adsorbate_on_the_mesh": {"highest_filled": -6.44, "lowest_empty": -2.16, "shares_of_those_on_the_adsorbate": [0.9, 0.0]}}}, "runs_below": "They are those on the slab with its adsorbate, and any that ran out of memory. The references' had like inputs, and are left out with their warnings. The first steps were stopped after six on purpose, which the DFT code can call a failure.", "run_times": ["relaxations with a learned potential, and not DFT (111 atoms): 24 s on one shared H100.", "search for poses with the learned potential PET-MAD-S 1.6.0 and D3 (111 atoms): 1,156 s on 16 vCPUs (Intel Xeon).", "r²SCAN+rVV10 first steps from several poses in the DFT code, 4 runs (111 atoms): 117 to 455 s each on 8 vCPUs (AMD EPYC, Intel Xeon).", "r²SCAN+rVV10 relaxation, 5 runs (111 atoms): 115 to 233 s each on 8 vCPUs (AMD EPYC, Intel Xeon).", "r²SCAN+rVV10 single point, 3 runs (111 atoms): 151 to 472 s each on 8 vCPUs (AMD EPYC, Intel Xeon).", "rev-vdW-DF2 and RPBE single points, 2 runs (111 atoms): 38 to 79 s each on 8 vCPUs (AMD EPYC, Intel Xeon).", "HSE06 single point, 2 runs (111 atoms): 419 to 931 s each on 8 vCPUs (AMD EPYC, Intel Xeon).", "run in the DFT code that needed more memory: 2,990 s on 8 vCPUs (Intel Xeon).", "ωB97M-V single point (111 atoms): 1,830 s on 16 vCPUs (Intel Xeon).", "ωB97M-V single point (111 atoms): 2,285 s on 8 vCPUs (Intel Xeon)."]}